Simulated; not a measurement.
{"formula": "La4SnAsSe2", "space_group": "P2/m", "property": "Bader charges", "method": {"name": "r²SCAN+rVV10, with Bader's analysis of the density", "program": "our DFT code", "known_error": "In our tests on over 100 crystals, our DFT code's and VASP's mean charges of an element differed by 0.01 e in the median, and by about 0.3 e at most, in perchlorates, where our DFT code's match a calculation with all the electrons."}, "notes": ["Sites are numbered by element in the order of the structure's list, and are given only where an element's atoms differ by 0.05 e or more.", "A Bader charge is not an oxidation state: in a salt it's usually smaller, and in an alloy it also counts how the atoms share the space.", "Our own script averages the atoms' charges, and gives any maximum of the density on a bond between two like atoms of a non-metal or metalloid to those atoms.", "Electrons between the atoms, as in an electride, count as an atom's unless the density has a maximum there.", "The values leave out spin–orbit coupling."], "values": {"mean_charges_e": {"La": 1.59, "Sn": -1.74, "As": -1.76, "Se": -1.42}, "charges_of_unlike_sites_e": {"La1": 1.62, "La2": 1.56}, "mean_basin_volumes_Å3": {"La": 23.9, "Sn": 41.7, "As": 36.4, "Se": 34.9}}, "structure": {"cell": {"a": 7.615, "b": 4.429, "c": 7.669, "beta": 109.61}, "sites": [["La", "2m", 0.2448, 0, 0.7427], ["La", "2n", 0.251, 0.5, 0.2561], ["Sn", "1a", 0, 0, 0], ["As", "1f", 0, 0.5, 0.5], ["Se", "1e", 0.5, 0.5, 0], ["Se", "1g", 0.5, 0, 0.5]], "relaxed_in": "r²SCAN+rVV10", "starting_structure": "a calculated one from the Alexandria database"}, "ground_state": {"method": "r²SCAN+rVV10", "program": "our DFT code", "energy_above_hull_meV_per_atom": 25, "magnetic_order": "none"}, "run_times": {"this_property": ["Our DFT code, r²SCAN+rVV10 single point with Bader charges (8 atoms, 384 k-points): 20 s on 16 vCPUs (AMD EPYC)."]}}